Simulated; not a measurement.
{"formula": "CsPd(SO4)2", "space_group": "P-1", "property": "orbital make-up of the electronic states", "method": {"name": "r²SCAN, with Löwdin's projections of the states", "program": "our DFT code", "known_error": "In our tests on 61 crystals, our DFT code and VASP agreed within 0.05 eV on a centre and 1 point on a share nine times in ten, but another choice of orbitals often changes a share by 10 to 60% of itself, and typically moves a centre by 0.1 eV, or by 0.3 for an early metal's d and 0.7 for a metal's p."}, "notes": ["Our DFT code projects the states on free atoms' orbitals, made orthogonal by Löwdin's method, and our own script averages over energy, so counts and shares are approximate.", "A shell's centre is the mean energy of the middle 80% of its filled states, over all its element's atoms, and its marks are the means around their 10% and 90% points. Its count includes its share of the bonds, so a formally empty shell has one too.", "What a shell has below the lowest energy that is counted, as in the 2s bands of N, O and F, is left out, so its count can be short.", "Energies are from the valence-band top, and states are counted down to −12 eV, or −17 for Cs 5p. A shell may have gaps between its marks, so its centre is a mean and needn't be a level. Weight in a distant band can pull a mark far out, and the centre too.", "The shares of the highest filled and the lowest empty state are means over any states that are degenerate with them. Those within 0.3 eV can differ, since a flatter band nearby can outweigh that state.", "The rest of the states lies in shells that aren't named, such as most elements' outer s, or in no orbital, as between the atoms. Most metals' empty p shells aren't projected on, so their neighbours' counts and shares take in part of that weight.", "The empty d shell of Cs isn't projected on, so the other atoms' shares take in part of that weight.", "These states are calculated without spin–orbit coupling, which would split Cs 5p.", "The remaining notes are on the crystal's structure and ground state.", "r²SCAN can choose the wrong magnetic order, or give one to a crystal that really has none."], "caution": "The crystal's structure or ground state is in some doubt; see the notes after the results.", "values": {"filled_shells": {"Cs 5p": {"electrons_per_atom": 6.0, "centre_eV": -5.57, "lower_mark_eV": -6.3, "upper_mark_eV": -4.5}, "Pd 4d": {"electrons_per_atom": 8.3, "centre_eV": -2.05, "lower_mark_eV": -6.0, "upper_mark_eV": -0.4}, "S 3p": {"electrons_per_atom": 1.2, "centre_eV": -6.29, "lower_mark_eV": -8.1, "upper_mark_eV": -3.1}, "O 2p": {"electrons_per_atom": 4.8, "centre_eV": -3.23, "lower_mark_eV": -7.3, "upper_mark_eV": -0.7}}, "shares_within_0.3_eV_of_the_valence_band_top_percent": {"O 2p": 52, "Pd 4d": 43, "the rest": 5}, "shares_within_0.3_eV_of_the_conduction_band_bottom_percent": {"O 2p": 57, "Pd 4d": 40, "the rest": 2}, "shares_of_the_highest_filled_state_percent": {"Pd 4d": 52, "O 2p": 42, "the rest": 6}, "shares_of_the_lowest_empty_state_percent": {"O 2p": 56, "Pd 4d": 41, "the rest": 2}, "other_spins_edge_below_the_valence_band_top_eV": 0.07, "other_spins_edge_above_the_conduction_band_bottom_eV": 2.19, "top_and_bottom_have_opposite_spins": false}, "structure": {"cell": {"a": 4.225, "b": 5.166, "c": 9.198, "alpha": 77.67, "beta": 89.74, "gamma": 75.53}, "sites": [["Cs", "1a", 0, 0, 0], ["Pd", "1g", 0, 0.5, 0.5], ["S", "2i", 0.4599, 0.6268, 0.7246], ["O", "2i", 0.2165, 0.7293, 0.5903], ["O", "2i", 0.2418, 0.5746, 0.3193], ["O", "2i", 0.3302, 0.4687, 0.8487], ["O", "2i", 0.4515, 0.1355, 0.2474]], "relaxed_in": "r²SCAN", "starting_structure": "a calculated one from the Alexandria database"}, "ground_state": {"method": "r²SCAN", "program": "our DFT code", "energy_above_hull_meV_per_atom": 33, "magnetic_order": "ferromagnetic", "kind_of_order_is_decided_in_this_method": false}, "notes_on_the_results": {"notes": ["The highest energy at which Cs 5p holds most of the states is −5.18 eV, with no empty range between that and the next filled states.", "The remaining notes are on the crystal's structure and ground state.", "The crystal lies 33 meV per atom above another structure of this formula, one from Alexandria in space group C2/m.", "The magnetic order is undecided, since the lowest states are too close to rank with confidence.", "Without a U, the gap in r²SCAN of a compound with moments on an open d shell can be several times too narrow."]}, "run_times": {"this_property": ["Our DFT code, r²SCAN single point with density of states (12 atoms, 168 k-points, 1,176-point k-mesh for the density of states, spin-polarised): 2.2 min on 16 vCPUs (Intel Xeon)."]}}